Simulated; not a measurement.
{"formula": "FePd2Cu5", "space_group": "Pbam", "property": "plasma frequency and Fermi velocity", "method": {"name": "r²SCAN", "program": "The DFT code and BoltzTraP2 26.3.1", "known_error": "In our tests on 28 metals, its plasma frequencies missed the measured ones by 13% in the median and were mostly too high, most of all in the magnets Fe and FeSn, at 1.7 and 2.6 times the measured."}, "notes": ["BoltzTraP2 interpolated the bands from 1190 irreducible k-points. The sums over the Fermi surface are at 300 K, without spin–orbit coupling. The plasma frequency is Drude's, unscreened. All electrons are taken to have one mean free path λ, which isn't calculated. Correlations that make electrons heavier are left out.", "These are the figures of the magnetic order that is given, and can change much with that order.", "The remaining notes are on the crystal's structure and ground state.", "r²SCAN puts the magnetic metals Cr, Fe and Co too low in energy beside many of their compounds, so one that has been made can seem unstable, most of all where that element is among its competing phases.", "r²SCAN can give a metal moments that are too large, or that the real one lacks, and can choose the wrong order."], "structure": {"cell": {"a": 5.225, "b": 10.491, "c": 3.662}, "sites": [["Fe", "2a", 0, 0, 0], ["Pd", "4h", 0.2413, 0.1227, 0.5], ["Cu", "2c", 0, 0.5, 0], ["Cu", "4g", 0.0071, 0.7498, 0], ["Cu", "4h", 0.2401, 0.3722, 0.5]], "relaxed_in": "r²SCAN", "starting_structure": "a calculated one from the Alexandria database"}, "values": {"plasma_frequency_eV": 5.0, "rms_fermi_velocity_1e5_m_per_s": 5.11, "resistivity_times_mean_free_path_1e-16_ohm_m2": 13.3, "lowest_plasma_frequency_eV": 4.76, "highest_plasma_frequency_eV": 5.22, "resistivity_times_mean_free_path_along_best_axis_1e-16_ohm_m2": 10.8, "resistivity_times_mean_free_path_along_worst_axis_1e-16_ohm_m2": 16.2, "spin_polarisation_of_current_percent": 60}, "ground_state": {"method": "r²SCAN", "program": "dft", "energy_above_hull_meV_per_atom": 38, "magnetic_order": "ferromagnetic"}, "notes_on_the_results": {"notes": ["The plasma frequency is 5.22 eV along c, 5.00 along a and 4.76 along b, with a root mean square of 5.00.", "The resistivity times λ is 10.8 × 10⁻¹⁶ Ω m² along c, 13.9 along a and 16.2 along b, with a harmonic mean of 13.3.", "The mean plasma frequency is 4.48 eV for the majority spin and 2.23 eV for the minority spin, which add in squares. In these sums the two spins have 0.12 and 0.34 states per eV and atom, with root-mean-square velocities of 9.11 and 2.63 × 10⁵ m/s. With one relaxation time, the current's spin polarisation is 60%, in favour of the majority spin."]}, "run_times": {"this_property": ["r²SCAN single point with band energies, 15 runs (16 atoms, 448 k-points, spin-polarised): from 31 s (bands at 160 k-points) to 2.3 min (bands at 195 k-points) on 16 vCPUs, summing to 19 min.", "BoltzTraP2, band interpolation and Boltzmann transport, 4 runs (16 atoms, 17 bands): from 19 s (80 irreducible k-points) to 25 s (1,190 irreducible k-points) on 4 vCPUs (AMD EPYC), summing to 87 s.", "Together these used 5.1 vCPU-hours."]}}